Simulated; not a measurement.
{"formula": "Gd2O2Se", "space_group": "P-3m1", "property": "electronic permittivity and Born charges", "method": {"name": "HSE06 perturbation theory, with the ions held, on the structure from r²SCAN, in its magnetic order and averaged over that order's domains", "program": "dft", "known_error": "In our tests of HSE06 on 15 magnetic insulators, beside four in which it gave no value or didn't finish, the electronic permittivity was typically 6% from the measured one, and no crystal's mean error was much over 10%, except in two compounds of Eu, whose values were 20 and 51% too high."}, "notes": ["The indices and the reflectance, at normal incidence, hold well below the gap and above the vibrations, and the polarisability is by Clausius and Mossotti's relation. A single permittivity is a mean over directions, and the single index and the reflectance follow from the mean electronic permittivity. The principal indices are listed lowest first, and the birefringence is their spread.", "Tensors have x along a and y in the plane of a and b, and a Born tensor is that of the atom at its site's listed position, with a row for each direction of the field.", "The structure's stability wasn't tested in HSE06.", "The remaining notes are on the crystal's structure and ground state.", "The gap in r²SCAN is typically 20 to 30% too narrow, by our tests.", "r²SCAN can choose the wrong magnetic order, or give one to a crystal that really has none."], "caution": "Some of these results are doubtful; see the notes after them.", "values": {"electronic_permittivity": 5.05, "refractive_index": 2.25, "principal_refractive_indices": [2.245, 2.245, 2.252], "birefringence": 0.006, "reflectance_below_the_gap": 0.148, "electronic_polarisability_Å3_per_formula_unit": 12.4, "electronic_permittivity_tensor": [[5.04, 0, 0], [0, 5.04, 0], [0, 0, 5.07]], "born_charges_e": [{"site": "Gd", "mean": 3.88, "tensor": [[3.74, 0, 0], [0, 3.74, 0], [0, 0, 4.15]]}, {"site": "O", "mean": -2.79, "tensor": [[-2.69, 0, 0], [0, -2.69, 0], [0, 0, -2.99]]}, {"site": "Se", "mean": -2.17, "tensor": [[-2.09, 0, 0], [0, -2.09, 0], [0, 0, -2.32]]}]}, "structure": {"cell": {"a": 3.891, "c": 6.878}, "sites": [["Gd", "2d", "1/3", "2/3", 0.2898], ["O", "2d", "1/3", "2/3", 0.6251], ["Se", "1a", 0, 0, 0]], "relaxed_in": "r²SCAN", "starting_structure": "a measured one from the Crystallography Open Database"}, "ground_state": {"method": "r²SCAN", "program": "dft", "energy_above_hull_meV_per_atom": 0, "magnetic_order": "antiferromagnetic"}, "notes_on_the_results": {"notes": ["Those differ slightly, which adds to the error of any difference between the runs, and can by itself fail a check.", "The field's k-mesh was a little too coarse. So HSE06's response is corrected by half of the change that PBEsol shows from that mesh to a converged one, since HSE06's electronic permittivity changed by about that share in our tests. Uncorrected, the mean electronic permittivity is 4.97.", "The remaining notes are on the crystal's structure and ground state.", "Learned potentials relaxed some other structures of this formula and put them higher, and DFT didn't calculate them, so one may still be lower."]}, "run_times": {"this_property": ["HSE06 single point (10 atoms, 24 k-points, spin-polarised): 16 s on 16 vCPUs (AMD EPYC).", "HSE06 DFPT permittivity and Born charges with their ground state (10 atoms, 24 k-points, spin-polarised): 18 min on 16 vCPUs (AMD EPYC).", "PBEsol single point, 2 runs (10 atoms, spin-polarised): 9 s (48 k-points) and 26 s (240 k-points) on 4 vCPUs.", "PBEsol single point with band energies (10 atoms, 240 k-points, bands at 104 k-points, spin-polarised): 15 s on 16 vCPUs (AMD EPYC).", "PBEsol single point with band energies (10 atoms, 240 k-points, bands at 10 k-points, spin-polarised): 41 s on 4 vCPUs (Intel Xeon).", "PBEsol DFPT permittivity and Born charges with their ground state (10 atoms, 24 k-points, spin-polarised): 67 s on 16 vCPUs (Intel Xeon).", "PBEsol DFPT permittivity and Born charges with their ground state (10 atoms, 80 k-points, further k-points of its own for the field's response, spin-polarised): 42 s on 16 vCPUs (AMD EPYC).", "Together these used 5.6 vCPU-hours."]}}